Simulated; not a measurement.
{"material": "amorphous Si₂₇Sb₁₀Se₆₃", "family": "selector and phase-change alloys", "design": {"base": "Se", "second": "Sb", "second_percent": 10, "third": "Si", "third_percent": 27, "fourth": null, "fourth_percent": 0}, "nominal_atomic_percent": {"Sb": 10.0, "Se": 63.0, "Si": 27.0}, "method": "One cell of this glass, which learned potentials quenched from the melt and DFT then relaxed. One cell's values scatter about the glass's. The melts were cooled under a load, which was chosen to bring six trial glasses near their measured densities. So fast a quench leaves more disorder than a real glass has, and the composition may really crystallise or unmix. VASP then calculated the cells in r²SCAN+rVV10 at one k-point, without spin. A cell counts as relaxed if no force is over 0.15 eV/Å. A learned potential proposes how the ions follow a strain or a field, and directions in which it slides are pinned. That can leave one cell's modulus a fifth too high. The moduli are Voigt's averages, an upper bound. Neighbours are counted within 0.4 Å of the sum of their covalent radii but not across four-membered rings, and their means are over the atoms. The mean bond length averages each kind of bond's median. The formation energy is from the elements' crystals and molecules, whose runs had their own cutoff and k-meshes, with no correction. The electrons' responses are plain r²SCAN's. The spectrum is of independent electrons on a finer mesh, with the empty bands raised by HSE06's shift. Tauc's line is fitted where α is 100,000 to 400,000 per cm. The index is at 1550 nm, from that spectrum alone. The index leaves out the defects' absorption, below the Tauc gap or under 0.25 eV in r²SCAN. A nearly gapless cell's index can be a fifth from the others'.", "check_against_measurements": {"summary": "Against measurements on chalcogenide films and glasses, this method's mean error, and its root-mean-square error in a change, were: density 3% low and 4% (32 cases, and 1 with no value); Young's modulus 14% low and 20% (32 cases); index 7% high and 11% (18 cases); dielectric constant κ 4% high and 24% (8 cases, and 2 with no value); Tauc gap 22% low and 29% (27 cases). Over amorphous materials of all sorts, they were 1% high and 2% for 50 bond lengths, and 1% high and 13% for 53 coordination numbers. Between like materials the Tauc gap did no better than predicting no change. There were too few cases to judge dielectric constant κ. No formation energy or thermal conductivity was compared.", "properties": {"density": {"bar": "met", "least_change_taken_as_resolved": "10%"}, "Young's modulus": {"bar": "missed, with an error in a change of 20%, against a bar of 13% and 44% for predicting no change", "least_change_taken_as_resolved": "22%"}, "refractive index": {"bar": "missed, with an error in a change of 11%, against a bar of 3.5% and 22% for predicting no change", "least_change_taken_as_resolved": "13%"}, "mean bond length": {"bar": "missed, with an error in a change of 2.7% among films, against a bar of 2% and 22% for predicting no change", "least_change_taken_as_resolved": "4%"}, "mean coordination number": {"bar": "missed, with an error in a change of 13% (15% among films), against a bar of 10% and 69% for predicting no change", "least_change_taken_as_resolved": "17%"}}, "failed": {"Tauc gap, between like materials": "an error in a change of 29%, against a bar of 9% and 24% for predicting no change"}}, "atoms_in_the_cell": {"Sb": 10, "Se": 63, "Si": 27}, "density_g_per_cm3": 3.706, "youngs_modulus_gpa": 12.671, "mean_coordination": 2.64, "mean_bond_length_angstrom": 2.365, "formation_energy_ev_per_atom": -0.348, "bulk_modulus_gpa": 11.047, "shear_modulus_gpa": 4.84, "failures": [], "structure_from_the_learned_potential": {"cubic_cell_side_angstrom": 14.646, "positions_angstrom": {"Sb": [[4.432, 13.819, 0.696], [1.743, 12.572, 7.206], [14.247, 1.447, 1.448], [11.307, 6.812, 12.359], [6.005, 1.905, 9.057], [9.597, 8.562, 8.558], [12.361, 3.633, 0.793], [5.047, 6.254, 4.191], [7.823, 8.009, 13.945], [0.841, 9.101, 0.886]], "Se": [[13.73, 11.988, 2.686], [8.907, 14.551, 5.907], [4.6, 9.531, 14.36], [7.121, 11.423, 6.004], [4.294, 6.845, 6.594], [7.149, 5.093, 1.464], [2.649, 9.373, 2.788], [14.362, 9.274, 12.081], [6.221, 10.086, 11.18], [3.955, 10.196, 7.986], [12.042, 6.342, 6.675], [4.414, 2.515, 2.442], [6.546, 4.277, 5.09], [1.389, 8.101, 9.115], [6.518, 8.404, 4.122], [12.487, 14.158, 8.795], [4.106, 4.427, 14.154], [12.734, 6.411, 10.155], [11.972, 0.863, 4.463], [9.937, 12.802, 2.721], [10.734, 2.442, 13.812], [5.312, 12.07, 2.432], [12.902, 4.102, 4.207], [14.425, 12.988, 11.451], [13.975, 7.341, 2.069], [9.634, 5.982, 3.79], [13.767, 3.022, 7.579], [11.015, 9.276, 2.984], [9.512, 11.011, 9.464], [6.463, 4.407, 8.55], [12.951, 9.843, 8.715], [7.025, 8.198, 8.141], [5.622, 13.076, 9.024], [10.714, 13.848, 12.126], [9.712, 9.032, 5.986], [2.014, 7.147, 14.271], [11.794, 11.884, 5.636], [10.019, 7.194, 0.512], [8.328, 10.362, 0.32], [13.104, 14.29, 0.034], [0.648, 10.565, 5.87], [9.954, 3.372, 6.536], [1.619, 1.712, 14.395], [1.499, 0.78, 9.285], [5.893, 13.04, 13.321], [0.321, 14.174, 5.614], [4.531, 2.704, 11.188], [8.996, 2.309, 2.95], [12.001, 10.484, 14.311], [6.805, 1.749, 14.332], [4.186, 6.601, 10.695], [3.791, 13.056, 5.687], [3.028, 11.497, 11.445], [7.85, 1.278, 10.8], [7.177, 4.806, 12.174], [2.954, 3.136, 7.146], [1.423, 4.481, 2.287], [13.927, 4.869, 13.753], [0.964, 6.086, 5.781], [8.946, 7.868, 11.601], [1.268, 4.29, 10.436], [13.39, 1.969, 11.507], [2.302, 12.338, 0.449]], "Si": [[12.083, 9.325, 12.32], [14.14, 12.227, 4.932], [9.917, 1.755, 4.977], [11.033, 4.934, 5.223], [10.621, 13.716, 4.688], [4.674, 11.188, 9.92], [3.719, 10.824, 1.426], [13.754, 4.864, 6.207], [2.661, 5.414, 7.167], [12.252, 12.883, 10.711], [10.33, 9.424, 0.789], [2.767, 3.222, 0.957], [1.169, 2.932, 8.579], [2.313, 6.025, 9.398], [8.076, 4.337, 3.44], [5.542, 4.81, 10.566], [6.694, 2.577, 12.234], [13.975, 8.281, 10.073], [4.887, 11.095, 12.742], [11.616, 11.399, 3.309], [5.178, 11.925, 7.075], [14.123, 0.231, 10.237], [5.689, 3.443, 0.814], [0.482, 5.906, 0.724], [7.448, 9.123, 6.109], [12.085, 0.805, 13.01], [11.57, 10.678, 10.376]]}}, "structure_relaxed_by_dft": {"cubic_cell_side_angstrom": 14.604, "positions_angstrom": {"Sb": [[4.385, 13.851, 0.575], [1.696, 12.568, 6.983], [14.365, 1.177, 1.599], [11.254, 6.746, 12.325], [6.27, 1.753, 8.845], [9.652, 8.427, 8.234], [12.344, 3.308, 1.102], [5.062, 6.373, 4.055], [7.722, 8.2, 13.243], [0.852, 8.996, 0.893]], "Se": [[13.752, 11.493, 2.578], [7.383, 1.022, 6.552], [4.457, 9.5, 14.157], [7.197, 11.515, 6.061], [4.36, 6.722, 6.552], [7.312, 5.029, 1.419], [2.712, 9.374, 2.723], [14.373, 9.107, 12.047], [6.205, 10.184, 10.958], [3.958, 10.055, 7.728], [12.249, 6.465, 6.469], [4.561, 2.484, 2.623], [6.866, 4.91, 5.168], [1.456, 7.959, 9.078], [6.101, 8.77, 4.135], [12.549, 14.029, 8.849], [4.188, 4.481, 14.382], [12.791, 6.195, 10.229], [11.104, 0.735, 5.925], [10.864, 13.901, 2.569], [10.776, 2.154, 14.026], [5.425, 12.029, 2.172], [12.89, 3.718, 4.448], [14.479, 12.789, 11.456], [13.95, 7.345, 2.224], [10.043, 5.888, 3.42], [13.765, 3.057, 7.813], [10.028, 10.157, 2.62], [9.615, 10.88, 9.223], [6.505, 4.334, 8.613], [12.992, 9.649, 8.679], [7.059, 8.175, 7.986], [5.23, 13.094, 8.823], [10.789, 13.658, 12.184], [9.611, 8.921, 5.654], [1.919, 6.936, 14.301], [11.679, 11.738, 5.38], [9.605, 7.535, 0.359], [8.526, 10.658, 13.591], [13.406, 14.052, 14.592], [0.616, 10.464, 5.851], [9.774, 3.978, 6.769], [1.722, 1.773, 14.534], [1.583, 0.697, 9.372], [5.632, 13.11, 13.004], [0.173, 14.029, 5.397], [4.575, 2.629, 11.323], [8.91, 2.277, 3.431], [12.145, 10.357, 14.276], [6.846, 1.633, 14.379], [4.327, 6.535, 10.71], [3.729, 12.896, 5.372], [2.886, 11.244, 11.211], [7.989, 1.234, 10.833], [7.223, 4.688, 12.271], [2.984, 3.003, 7.196], [1.459, 4.429, 2.543], [13.793, 4.686, 14.029], [1.066, 5.967, 5.843], [9.026, 7.477, 11.1], [1.451, 4.239, 10.537], [13.448, 1.863, 11.596], [2.251, 12.357, 0.427]], "Si": [[12.1, 9.256, 12.26], [13.962, 12.01, 4.818], [9.259, 2.008, 5.732], [11.114, 4.957, 5.193], [9.979, 13.574, 4.856], [4.536, 11.092, 9.672], [3.718, 10.835, 1.306], [13.804, 4.767, 6.274], [2.774, 5.28, 7.19], [12.298, 12.715, 10.724], [10.074, 9.771, 0.379], [2.876, 3.251, 1.201], [1.255, 2.86, 8.701], [2.485, 5.935, 9.44], [8.242, 4.454, 3.435], [5.582, 4.619, 10.652], [6.705, 2.452, 12.238], [14.004, 8.092, 10.049], [4.766, 11.07, 12.53], [11.532, 11.83, 3.026], [5.095, 11.882, 6.862], [14.173, 0.124, 10.306], [5.802, 3.368, 0.917], [0.443, 5.788, 0.957], [7.394, 9.205, 5.98], [12.183, 0.639, 13.084], [11.582, 10.532, 10.29]]}}, "run_times": ["melt and quench on a learned NEP in LAMMPS, and an anneal on PET-MAD-S 1.6, 6 runs (100 atoms): 982 to 1,102 s each on 4 vCPUs (AMD EPYC).", "r²SCAN+rVV10 relaxation in VASP, 6 runs (100 atoms): 907 to 2,827 s each on 16 vCPUs (AMD EPYC, Intel Xeon).", "r²SCAN response to a field in VASP, 4 runs (100 atoms): 2,199 to 4,121 s each on 16 vCPUs (AMD EPYC).", "r²SCAN+rVV10 force constants in VASP, 4 runs (100 atoms): 619 to 938 s each on 16 vCPUs (AMD EPYC, Intel Xeon).", "r²SCAN+rVV10 elastic constants in VASP, with no result: 1,858 s on 16 vCPUs (AMD EPYC).", "HSE06 levels in VASP, 4 runs (100 atoms): 167 to 285 s each on 16 vCPUs (AMD EPYC).", "r²SCAN optical spectrum in VASP, 4 runs (100 atoms): 420 to 1,576 s each on 16 vCPUs (AMD EPYC, Intel Xeon).", "r²SCAN+rVV10 elastic constants in VASP, 5 runs (100 atoms): 625 to 1,347 s each on 16 vCPUs (AMD EPYC, Intel Xeon)."]}